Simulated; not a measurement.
{"formula": "Cd4Te3S", "space_group": "Pmn2_1", "property": "point defect", "of": {"defect": "N on S's site"}, "method": {"name": "r²SCAN+rVV10 supercell at one k-point, searched from several starting structures in PBEsol, corrected for its size, and set against HSE06's band edges", "program": "VASP 6.6.1, with our DFT code for the band edges and the permittivity, and pydefect 0.10.1 for the correction", "known_error": "Twenty-four acceptors' levels were 0.26 eV from measured ones on average, and mostly too deep; formation energies were 0.5 eV off for Schottky and Frenkel pairs, nearly all in halides, and a like calculation of neutral oxygen vacancies was 0.8 eV off."}, "notes": ["Charges from +1 to −1 were calculated, in a supercell of 48 atoms whose images lie 10.7 Å apart. There, at one mean-value k-point, away from Γ, VASP relaxed ten defect structures with PBEsol, and then, with r²SCAN+rVV10, the best at each charge that the defect held. A relaxation stops, often at its first step in the second functional, once it is predicted to gain under 4 meV more in the first or 8 meV in the second, and that gain is counted. One that runs out of steps may have up to 50 meV left. The size correction (after Kumagai and Oba) uses a static permittivity of 9.9 to 10.5 by axis.", "N₂ is taken as no richer than at 1000 K and 1 bar, and all else is at 0 K.", "Only the nearest neighbours are listed, so longer bonds may be left out.", "The remaining notes are on the crystal's structure and ground state.", "The gap in r²SCAN+rVV10 is typically 20 to 30% too narrow, by our tests.", "With spin–orbit coupling a gap in r²SCAN+rVV10 is usually too narrow, so it needn't be nearer the real one than the gap without."], "caution": "Some of these results are doubtful; see the notes after them.", "structure": {"cell": {"a": 8.967, "b": 7.758, "c": 7.35}, "sites": [["Cd", "2a", 0, 0.1373, 0], ["Cd", "2a", 0, 0.8262, 0.4629], ["Cd", "4b", 0.2339, 0.6756, 0.0019], ["Te", "2a", 0, 0.1593, 0.6167], ["Te", "4b", 0.248, 0.3298, 0.1184], ["S", "2a", 0, 0.8284, 0.1166]], "relaxed_in": "r²SCAN+rVV10", "starting_structure": "a calculated one from the Alexandria database"}, "values": {"host_band_gap_eV": 1.64, "stable_charges": [0, -1], "transition_levels": [{"charges": "0/-1", "above_valence_band_eV": 0.07, "below_conduction_band_eV": 1.56, "kind": "shallow acceptor"}], "formation_energy_with_fermi_level_at_valence_band_top_eV": {"0": 3.25, "-1": 3.33}, "formation_energy_with_fermi_level_in_mid_gap_eV": 2.51, "growth_for_these_energies": {"favours_the_defect": "most", "chemical_potentials_from_elements_at_0_K_eV": {"N": -1.03, "S": -1.57}, "in_equilibrium_with": ["the phases into which the crystal would decompose, in its place", "elemental Cd", "N₂ gas at 1000 K and 1 bar", "solid CdS from the Materials Project"]}}, "ground_state": {"method": "r²SCAN+rVV10", "program": "our DFT code", "energy_above_hull_meV_per_atom": 14, "magnetic_order": "none"}, "notes_on_the_results": {"notes": ["Aligned by the mean electrostatic potential, HSE06's valence-band top lies 0.24 eV below r²SCAN+rVV10's, and its conduction-band bottom 0.19 eV above r²SCAN+rVV10's, whose gap is 1.21 eV with the supercell's settings. These values leave out spin–orbit coupling, which narrows the ground state's gap by 0.19 eV. Unless it is said below, a deep level stays put while those edges move, so its depth changes by that edge's shift.", "The level (0/−1) is shallow: no deeper state of its hole was found by a search that began in PBEsol, and a hydrogen-like model with a calculated band mass of 0.56 free-electron masses binds it by roughly 0.075 eV.", "At a charge of −1, it has 4 Cd at 2.17 Å, where S had 4 Cd at 2.55 Å.", "These energies put the crystal 14 meV per atom above its competing phases of other formulas, which is within the functional's error, so it is taken as level with them, which narrows the chemical potentials' range or fixes them.", "At a charge of −1 at least one starting structure didn't settle, or rearranged the whole cell, and is left out.", "With the Fermi level at the valence-band top, the formation energy is 5.90 eV at a charge of +1. By these runs that charge is never stable, and in a larger cell the defect may not keep it.", "The remaining notes are on the crystal's structure and ground state.", "The ground state's band edges weren't searched for again with spin–orbit coupling, so its gap with that may be too wide."]}, "run_times": {"this_property": ["Our DFT code, r²SCAN single point, 2 runs (16 atoms): 22 s (3×3×3 k-mesh) and 55 s (96 k-points) on 4 vCPUs (AMD EPYC).", "Our DFT code, r²SCAN single point with band energies (16 atoms, 3×3×3 k-mesh, bands at 57 k-points): 32 s on 16 vCPUs (AMD EPYC).", "Our DFT code, r²SCAN single point with band energies (16 atoms, 3×3×3 k-mesh, bands at 4 k-points): 27 s on 4 vCPUs (AMD EPYC).", "Our DFT code, HSE06 single point (16 atoms, 36 k-points): 2.6 min on 32 vCPUs (AMD EPYC).", "Our DFT code, r²SCAN single point with band energies (16 atoms, 54 k-points, bands at 4 k-points): 31 s on 4 vCPUs (AMD EPYC).", "Our DFT code, r²SCAN DFPT Γ-point phonons, permittivity and Born charges with their ground state (16 atoms, 54 k-points, 250-point k-mesh for the density and further k-points of its own for the field's response): 7.2 min on 16 vCPUs (AMD EPYC).", "pydefect, finite-size charge corrections, 14 runs: 2 to 3 s each on 4 vCPUs, summing to 31 s.", "Its runs, timed or not, include those on the perfect crystal, and any on an element, but not those behind its hull of competing phases."]}}